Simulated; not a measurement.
{"formula": "RuPd4Al5", "space_group": "P4/mmm", "property": "Bader charges", "method": {"name": "r²SCAN, with Bader's analysis of the density", "program": "our DFT code", "known_error": "In our tests on over 100 crystals, our DFT code's and VASP's mean charges of an element differed by 0.01 e in the median, and by about 0.3 e at most, in perchlorates, where our DFT code's match a calculation with all the electrons."}, "notes": ["Sites are numbered by element in the order of the structure's list, and are given only where an element's atoms differ by 0.05 e or more.", "A Bader charge is not an oxidation state: in a salt it's usually smaller, and in an alloy it also counts how the atoms share the space.", "Our own script averages the atoms' charges, and gives any maximum of the density on a bond between two like atoms of a non-metal or metalloid to those atoms.", "Electrons between the atoms, as in an electride, count as an atom's unless the density has a maximum there."], "values": {"mean_charges_e": {"Ru": -2.46, "Pd": -1.75, "Al": 1.89}, "charges_of_unlike_sites_e": {"Pd1": -1.66, "Pd2": -1.83, "Al1": 1.77, "Al2": 1.98, "Al3": 1.86}, "mean_basin_volumes_Å3": {"Ru": 22.9, "Pd": 21.5, "Al": 6.2}}, "structure": {"cell": {"a": 3.042, "c": 15.118}, "sites": [["Ru", "1a", 0, 0, 0], ["Pd", "2g", 0, 0, 0.1974], ["Pd", "2g", 0, 0, 0.3966], ["Al", "1d", 0.5, 0.5, 0.5], ["Al", "2h", 0.5, 0.5, 0.0917], ["Al", "2h", 0.5, 0.5, 0.2979]], "relaxed_in": "r²SCAN", "starting_structure": "a calculated one from the Alexandria database"}, "ground_state": {"method": "r²SCAN", "program": "our DFT code", "energy_above_hull_meV_per_atom": 27, "magnetic_order": "none"}, "run_times": {"this_property": ["Our DFT code, r²SCAN single point with Bader charges (10 atoms, 676 k-points): 28 s on 4 vCPUs (AMD EPYC)."]}}